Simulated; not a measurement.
{"formula": "NiAl3", "space_group": "Pnma", "property": "surface energy and work function", "of": {"face": "(1 0 0)", "termination": "Al, with Ni at 0.92 Å beneath it as cut"}, "method": {"name": "r²SCAN on a slab", "program": "dft", "known_error": "In our r²SCAN tests, work functions were 0.2 eV too low on average and up to 0.7 (37 faces of 16 crystals), and five elements' mean surface energies within 21% of measurement; compounds' are untested."}, "notes": ["The slab has no spin, so any moment that Ni would take up at the face is left out.", "The surface stress is rough: in our test on one face of a metal, it went from 0.8 to 1.9 N/m with the mesh and the thickness.", "The cut isn't flat, but goes round some atoms.", "The cut breaks 28.8 Al–Al (2.72 to 3.08 Å) and 17.3 Ni–Al (2.46 to 2.47 Å) bonds per nm², for the two new faces together.", "The slab is bare and stoichiometric. A learned potential (PET-OMat) chose its cut and starting positions, from which r²SCAN relaxed it. A reconstruction may have been missed, and no other thickness was tried."], "structure": {"cell": {"a": 6.587, "b": 7.306, "c": 4.761}, "sites": [["Ni", "4c", 0.1297, 0.25, 0.0559], ["Al", "4c", 0.4902, 0.25, 0.9159], ["Al", "8d", 0.1707, 0.5568, 0.8657]], "relaxed_in": "r²SCAN", "starting_structure": "a calculated one from the Materials Project", "slab": {"atoms": 32, "thickness_A": 13.2, "surface_cell": {"a": 4.76, "b": 7.31, "gamma": 90.0}}}, "values": {"surface_energy_J_per_m2": 1.44, "work_function_eV": 4.3, "tensile_surface_stress_averaged_over_directions_N_per_m": 0.8, "outer_atoms_move_out_from_slab_middle_A": {"Al": -0.28}}, "ground_state": {"method": "r²SCAN", "program": "dft", "energy_above_hull_meV_per_atom": 0, "magnetic_order": "none"}, "run_times": {"this_property": ["The learned potential PET-OMat, first guess at the structure, which DFT may not use (16 atoms): 10 s on 4 vCPUs (AMD EPYC).", "The learned potential PET-OMat, screening and relaxations of candidate slabs, 4 runs (at most 112 atoms): from 49 s (1 face) to 2.7 min (13 faces) on 16 vCPUs, summing to 5.9 min.", "r²SCAN relaxation in a fixed cell, 3 runs (cell with vacuum): from 54 s (32 atoms, 40 k-points, 4 steps) to 3.1 min (48 atoms, 32 k-points, 4 steps) on 16 vCPUs (AMD EPYC), summing to 5.3 min.", "r²SCAN single point, 6 runs: from 13 s (16 atoms, 972 k-points) to 2.5 min (48 atoms, 72 k-points, cell with vacuum) on 16 vCPUs, summing to 4.7 min.", "Together these used 4.3 vCPU-hours.", "These runs were for 3 cuts of its faces together."]}}